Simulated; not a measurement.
{"formula": "Sr2Hf3O8", "space_group": "C2/m", "property": "point defect", "of": {"defect": "Tm on Sr's site"}, "method": {"name": "HSE06 supercell at one k-point, with the atoms held where r²SCAN left them after a search in PBEsol, and corrected for its size, with the 4f electrons of Tm held in the core, as many as Tm³⁺ has", "program": "VASP 6.6.1, with our DFT code for the band gap and the permittivities, and pydefect 0.10.1 for the correction", "known_error": "This sort of defect wasn't checked systematically, but donors' levels deeper than 0.1 eV were 0.3 eV from measured ones on average, and anion vacancies' 0.5 eV; any level at which the 4f shell of Tm gains or loses an electron is missing, and so is any charge that needs one."}, "notes": ["Charges from +1 to −1 were calculated, in a supercell of 65 atoms whose images lie 9.9 Å apart. There, at one mean-value k-point, away from Γ, VASP relaxed ten defect structures with PBEsol, and then, with r²SCAN, the best at each charge that the defect held. A relaxation stops, often at its first step in the second functional, once it is predicted to gain under 4 meV more in the first or 8 meV in the second, and that gain is counted. One that runs out of steps may have up to 50 meV left. The size correction (after Kumagai and Oba) uses a static permittivity of 9.4 to 17.6 by axis.", "Only the nearest neighbours are listed, so longer bonds may be left out.", "The remaining notes are on the crystal's structure and ground state.", "The gap in r²SCAN is typically 20 to 30% too narrow, by our tests."], "caution": "Some of these results are doubtful; see the notes after them.", "values": {"host_band_gap_eV": 5.95, "stable_charges": [1, 0], "further_charges_may_be_stable": true, "transition_levels": [{"charges": "+1/0", "above_valence_band_eV": null, "below_conduction_band_eV": null}]}, "structure": {"cell": {"a": 11.859, "b": 6.515, "c": 5.451, "beta": 110.71}, "sites": [["Sr", "4i", 0.2798, 0, 0.8409], ["Hf", "2a", 0, 0, 0], ["Hf", "4h", 0, 0.2629, 0.5], ["O", "4i", 0.0961, 0, 0.4071], ["O", "4i", 0.3969, 0, 0.5445], ["O", "8j", 0.1027, 0.2169, 0.8912]], "relaxed_in": "r²SCAN", "starting_structure": "a calculated one from the Alexandria database"}, "ground_state": {"method": "r²SCAN", "program": "our DFT code", "energy_above_hull_meV_per_atom": 69, "magnetic_order": "none"}, "notes_on_the_results": {"notes": ["VASP then ran HSE06 on two of the defect's structures and on the perfect cell, with the atoms held. Those are the states that were stable in r²SCAN or might become so, and the hybrid hasn't tested any other charge. The valence-band top is the perfect cell's highest level, moved by r²SCAN's step from its k-point to the true top, and the gap of 6.0 eV is HSE06's by our DFT code. These values leave out spin–orbit coupling, which hardly changes the ground state's gap.", "As the Fermi level rises through the gap, the defect's charge goes from +1 to 0. (+1/0) isn't settled: at a charge of 0, the study in r²SCAN, with self-interaction taken out, traps its electron, and the hybrid binds it less than that study does, and by under 0.6 eV if at all, on a structure from that study. It isn't known whether the defect can turn negative.", "Counting from the valence-band top, the study from r²SCAN's energies, in the same gap, has (+1/0) at 5.20 eV. That study's energy at a charge of 0 isn't plain r²SCAN's, whose self-interaction tends to spread a carrier. The trapped electron's energy is taken from its orbital, as calculated in the same structure without that carrier.", "At a charge of +1, it has 6 O at 2.27 to 2.49 Å, where Sr had 6 O at 2.46 to 2.63 Å.", "With self-interaction taken out, the study in r²SCAN traps an electron 0.75 eV from the conduction-band bottom, at a charge of 0. Methods can differ by half an eV or more on such a carrier, even on one structure.", "The 4f electrons of Tm are held in the core, so any band edge, level or trapping that they would bring is left out. At a charge of −1 the extra electrons spread widely from each of the search's usual starting structures that settled in PBEsol, whose conduction band lies too low. So four distorted starting structures were relaxed again at a k-point where that band lies 0.18 eV higher. None gave a settled structure with those electrons localised in the gap. A DX centre isn't ruled out.", "These further numbers aren't settled. A state at a charge of 0 isn't counted, since a carrier is bound less than in r²SCAN with its self-interaction taken out. If it is counted, then by HSE06's own states, at +1 and 0, (+1/0) lies 0.30 eV below the conduction-band bottom.", "No starting structure put a second electron into the first one's distortion, so a state with two may lie lower than any here, which would deepen its level or add one.", "HSE06 often makes so wide a gap too narrow, by a few tenths of an eV or, in the widest, by over 2 eV, so levels may lie further from one edge or both than is given, and one just inside the true gap may be missed."]}, "run_times": {"this_property": ["Our DFT code, r²SCAN single point (13 atoms, 48 k-points): 8 s on 4 vCPUs (Intel Xeon 6975P-C).", "Our DFT code, HSE06 single point with band energies (13 atoms, 30 k-points, bands at 5 k-points): 40 s on 16 vCPUs (AMD EPYC).", "Our DFT code, r²SCAN single point with band energies (13 atoms, 135 k-points, bands at 4 k-points): 20 s on 4 vCPUs (Intel Xeon 6975P-C).", "Our DFT code, r²SCAN DFPT Γ-point phonons, permittivity and Born charges with their ground state (13 atoms, 48 k-points, further k-points of its own for the field's response): 5 s on one H100 GPU.", "pydefect, finite-size charge corrections, 18 runs: 2 to 4 s each on 4 vCPUs (AMD EPYC), summing to 48 s.", "Its runs, timed or not, include those on the perfect crystal, and the semilocal search for the defect's structures."]}}